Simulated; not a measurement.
{"formula": "Rb2InSnBr5", "space_group": "Cmc2_1", "property": "electric field gradients and quadrupole couplings", "method": {"name": "r²SCAN+rVV10", "program": "dft", "known_error": "In our tests on 74 crystals, 83 quadrupole couplings of various elements lay typically 10% from the measured ones, and within 25% four times in five, though small ones can be far off."}, "notes": ["The gradients are for atoms at rest. Vzz is the tensor's principal value of largest size. A coupling is the size of eQVzz/h, for the isotope's tabulated quadrupole moment Q (Stone, IAEA, INDC(NDS)-0833, 2021). A site's number counts its element's sites in the structure's order.", "Spin–orbit coupling is left out, which can move the gradients at and beside In and Sn. In our tests it moved some heavy elements' by next to nothing, and Bi's in Bi₂Se₃ by over half.", "The remaining notes are on the crystal's structure and ground state.", "The gap of a halide in r²SCAN+rVV10 is typically 25 to 35% too narrow, by our tests."], "caution": "Some of these results are doubtful; see the notes after them.", "values": {"sites": {"Rb1": {"Vzz_1e21_V_per_m2": -1.45, "asymmetry": 0.44, "isotope": "87Rb", "quadrupole_coupling_size_MHz": 4.68, "highest_NQR_line_MHz": 2.41}, "Rb2": {"Vzz_1e21_V_per_m2": -1.19, "asymmetry": 0.4, "isotope": "87Rb", "quadrupole_coupling_size_MHz": 3.83, "highest_NQR_line_MHz": 1.96}, "In": {"Vzz_1e21_V_per_m2": 2.46, "asymmetry": 0.89, "isotope": "115In", "quadrupole_coupling_size_MHz": 45.9, "highest_NQR_line_MHz": 7.14}, "Sn": {"Vzz_1e21_V_per_m2": -3.03, "asymmetry": 0.9}, "Br1": {"Vzz_1e21_V_per_m2": 12.0, "asymmetry": 0.98, "isotope": "79Br", "quadrupole_coupling_size_MHz": 89.8, "highest_NQR_line_MHz": 51.6}, "Br2": {"Vzz_1e21_V_per_m2": -12.2, "asymmetry": 0.39, "Vzz_axis": "at 81° to its shortest bond (to Sn)", "isotope": "79Br", "quadrupole_coupling_size_MHz": 91.1, "highest_NQR_line_MHz": 46.7}, "Br3": {"Vzz_1e21_V_per_m2": -12.1, "asymmetry": 0.37, "Vzz_axis": "at 81° to its shortest bond (to Sn)", "isotope": "79Br", "quadrupole_coupling_size_MHz": 90.2, "highest_NQR_line_MHz": 46.1}, "Br4": {"Vzz_1e21_V_per_m2": 12.8, "asymmetry": 0.22, "Vzz_axis": "along b (towards a neighbouring Sn)", "isotope": "79Br", "quadrupole_coupling_size_MHz": 95.6, "highest_NQR_line_MHz": 48.2}, "Br5": {"Vzz_1e21_V_per_m2": 8.06, "asymmetry": 0.43, "Vzz_axis": "along c (towards a neighbouring In)", "isotope": "79Br", "quadrupole_coupling_size_MHz": 60.1, "highest_NQR_line_MHz": 31.0}}}, "structure": {"cell": {"a": 4.442, "b": 22.558, "c": 12.775}, "sites": [["Rb", "4a", 0, 0.1187, 0], ["Rb", "4a", 0, 0.1217, 0.4267], ["In", "4a", 0, 0.4993, 0.2113], ["Sn", "4a", 0, 0.222, 0.7145], ["Br", "4a", 0, 0.09, 0.7125], ["Br", "4a", 0, 0.2856, 1.0592], ["Br", "4a", 0, 0.2872, 0.3701], ["Br", "4a", 0, 0.3511, 0.714], ["Br", "4a", 0, 0.4993, 0.9513]], "relaxed_in": "r²SCAN+rVV10", "starting_structure": "a calculated one from the Alexandria database"}, "ground_state": {"method": "r²SCAN+rVV10", "program": "dft", "energy_above_hull_meV_per_atom": 70, "magnetic_order": "none"}, "notes_on_the_results": {"notes": ["By Löwdin's projections, Br2's p orbital along the axis of Vzz holds 1.93 electrons, and the two across it 1.78 each on average; Br3's p orbital along the axis of Vzz holds 1.93 electrons, and the two across it 1.79 each on average; Br4's p orbital along the axis of Vzz holds 1.71 electrons, and the two across it 1.92 each on average. These counts move charge from anions to cations, so they compare only between sites with like neighbours, and to about 0.03 electron. In our tests such counts followed large changes of a gradient, but not always those of about 10%.", "Where the asymmetry is near 1, Vzz's sign and axis say little.", "The remaining notes are on the crystal's structure and ground state.", "The crystal's relaxation moved far from the starting structure."]}, "run_times": {"this_property": ["r²SCAN+rVV10 single point with electric field gradients (18 atoms, 81 k-points): 37 s on 16 vCPUs (Intel Xeon).", "r²SCAN+rVV10 single point (18 atoms, 81 k-points): 28 s on 16 vCPUs (Intel Xeon).", "Together these used 17 vCPU-minutes."]}}